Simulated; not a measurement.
{"property": "binding of a point defect to a dislocation", "host": "Ge", "host_structure": "diamond-cubic", "dislocation": "90° Shockley partial", "burgers_vector": "1/6⟨112⟩, 2.32 Å long", "line": "⟨110⟩", "glide_plane": "{111}", "form": "glide set, with the double-period reconstruction", "defect": "Se in place of Ge", "series": ["Substitutes for Ge, and its vacancy, at the 90° Shockley partial (double period) in Ge, by defect", "Se in place of Ge at the dislocations of Ge, by dislocation", "Substitutional Se at the 90° Shockley partial (double period) in diamond-cubic elements, by host"], "definition": "The defect's energy in the perfect crystal less that at its best place found at the core, each over the same cell without it, so that a positive value means attraction. The defect is defined by the atoms added and removed, and may take any shape. The main value has the Fermi level at the middle of each method's own gap, and on each side the charge that HSE06 makes stable there, among those found. The cores' own bands keep their filling.", "cell": "A periodic cell of 576 atoms, 16.1 Å long along the line, has two straight dislocations of opposite sign, joined by a ribbon of intrinsic stacking fault. Each lies 20 Å from the nearest other, and the cell was strained to cancel its mean stress, except along the line. One dislocation takes the defect.", "method": "Plane-wave PAW DFT in our DFT code, at 0 K, with no vibrations or spin–orbit coupling. Every run has a cutoff of 330 eV (the middle of its fade, and below the program's default for many elements), with our DFT code's larger frozen core for Ge, and Gaussian smearing of 0.01 eV. r²SCAN relaxed the structures, at its own lattice. The values in HSE06 and a dielectric-dependent r²SCAN hybrid (5.6% exact exchange, which is 1/ε∞ in r²SCAN) are single points on those. Each supercell's energy follows our DFT code's search for lower electronic states, magnetic ones included. The reference is a perfect supercell of 576 atoms with the same length along the line. Forces are under 0.02 eV/Å, at the k-point (¼, ¼, ¼). Charged cells have Kumagai and Oba's correction, with r²SCAN's static permittivity (a mean of 17.7), and the two cells are aligned by the potential at the atoms farthest from the cores. A charge counts only where our own test finds its carriers bound to the defect, and not spread through the cell or along a core. A carrier that only a hybrid's own relaxation would trap is missed.", "search": "At the core the learned potential PET-MAD made 79 relaxations, from unlike sites and from random leaps. At each charge of the main search another learned potential relaxed 59 starts. DFT relaxed 22 structures: the lowest of those and some sites picked for their strain or bonding, and at other charges its own lowest and some with a bond opened, and some for their likeness to the crystal's best. The perfect crystal was searched likewise, with 8 in DFT.", "known_errors": "This kind of calculation missed its small check against measurements. In Si, r²SCAN binds neutral O 44% and neutral B 90% more strongly than measured, and neutral Au 53% more weakly, though measurements average over sites. A weaker check of sites, mostly against images of nitride alloys, passed with 9 of 10: in eight cases in GaN, AlN and diamond (four from one experiment) r²SCAN puts the solute on the observed side of the core, as its size alone would, and in GaN it picks the dislocation that gathers more Al, but not the one that gathers more Mg. Binding energies in other hosts, and the charge levels, are unchecked. In 15 repeats, a cell with 1.8 times the atoms changed r²SCAN's binding by 0.025 eV (3%) on average, and by up to 0.08 eV (20%) for a charged dopant in GaAs. In 5, a longer line changed it by 0.016 eV (1%) on average. In 29 random cases, two searches from different seeds, one twice as wide and neither with exchanges of atoms, gave main values within 0.05 eV in 25. For a vacancy and an interstitial in SiC they differed by 0.6 and 0.7 eV (19 and 66%). In 6 cases the energy at some charge differed by over 0.1 eV, so the other charges and the levels are less sure. On 67 bindings in 14 semiconductors, r²SCAN in VASP differed by 0.024 eV (2%) on average, and at most by 0.18 eV (43%), for Cu in InP. That leaves out five in which VASP ended in another spin state, and those in which it gave no value. In 58 tests of r²SCAN, PBEsol and RPBE on small cells, these settings gave forces within 0.5% of those at 600 eV with the default cores.", "doubts": ["Some of these results are doubtful; see the notes after them."], "charge": {"at_the_core": 0, "in_the_perfect_crystal": 1}, "binding_energy_eV": {"r²SCAN": 1.13, "HSE06": 1.16, "dielectric-dependent r²SCAN hybrid": 1.14}, "agreement": "All find attraction. They span 0.03 eV, or 3% of their mean size.", "by_charge": {"+2": {"r²SCAN at the core": "4 Ge at 2.51–2.80 Å, 0.0 μB, but not stable while the clean core is neutral, so the core itself may hold these carriers", "r²SCAN in the perfect crystal": "4 Ge at 2.61 Å, 0.0 μB"}, "+1": {"r²SCAN at the core": "4 Ge at 2.50–2.87 Å, 1.0 μB, and metastable, as freeing carriers to a band gains 0.15 eV", "r²SCAN in the perfect crystal": "4 Ge at 2.62–2.63 Å, 1.0 μB"}, "0": {"r²SCAN at the core": "4 Ge at 2.51–3.08 Å, 0.0 μB", "r²SCAN in the perfect crystal": "4 Ge at 2.62–2.63 Å, 0.0 μB", "binding_eV": {"r²SCAN": 1.32, "HSE06": 1.41}}, "−1": {"r²SCAN at the core": "3 Ge at 2.42–2.71 Å, 1.0 μB", "r²SCAN in the perfect crystal": "not calculated"}, "−2": {"r²SCAN at the core": "not calculated", "r²SCAN in the perfect crystal": "leaves electrons in a band"}}, "charge_levels": {"about": "Transitions between the charges that count, in eV above the perfect crystal's valence edge, so with no shallow, hydrogen-like ones. HSE06 has only the charges that r²SCAN makes stable, or nearly so, in or near its gap, at the core or in the crystal. The core's are given only within the window in which the clean core stays neutral, as judged by the clean array's bands and by opening a bond to trap two carriers.", "r²SCAN": {"crystal's_gap": 0.34, "in_the_perfect_crystal": {"+2/+1": 0.1}, "window": [0.02, 0.24], "at_the_core": "none found", "binding_eV_with_the_Fermi_level_at_the_window's_ends": [0.9, 1.2]}, "HSE06": {"crystal's_gap": 0.77, "in_the_perfect_crystal": {"+2/+1": 0.35, "+1/0": 0.64}, "window": [0.04, 0.61], "at_the_core": {"0/−1": 0.54}, "binding_eV_with_the_Fermi_level_at_the_window's_ends": [0.51, 1.45]}}, "by_place": {"about": "r²SCAN's binding at each unlike place that it relaxed, with the charge 0 there and in the perfect crystal. It leaves out 1 where the defect didn't hold that charge or the other dislocation changed, which may be lower.", "columns": ["x from the core's middle (Å)", "y", "the clean site's volume (% over the crystal's)", "nearest atoms", "binding (eV)"], "rows": [[0.5, -0.6, 1.5, "4 Ge at 2.51–3.08 Å", 1.32], [0.4, -0.7, 1.5, "3 Ge at 2.44–2.70 Å", 1.31], [-0.2, -0.7, 0.6, "3 Ge at 2.43–2.71 Å", 1.3], [2.8, -0.6, 3.1, "4 Ge at 2.50–2.82 Å", 1.04], [-2.5, -0.6, 4.0, "4 Ge at 2.51–2.80 Å", 0.98], [2.7, 3.7, 7.2, "4 Ge at 2.54–3.01 Å", 0.62], [-9.2, 9.4, 0.2, "4 Ge at 2.61–2.64 Å", 0.09, "between the dislocations"]]}, "structures_in_r²SCAN": {"about": "Of the main states. Atoms are given in Å from the guest, with z along the line, and at the core y normal to {111}. The crystal's nearest neighbours are 2.46 Å apart. A Löwdin charge depends on its basis, and suits only a comparison of the two places.", "clean_core": {"period_ang": 8.03, "in_8.03_ang_of_line": {"rings_of_3_4_5_or_7_atoms": {"5": 4, "7": 8}, "atoms_without_their_four_usual_neighbours": {}}, "shortest_and_longest_bonds_ang": {"Ge–Ge": [2.4, 2.58]}, "least_and_greatest_bond_angle_deg": [94, 134]}, "at_the_core": {"ang_from_the_core's_middle": 0.8, "side": "the extra half-plane's (compressed)", "clean_site's_Voronoi_volume_percent_over_the_crystal's": 1.5, "clean_site's_neighbours": {"Ge": 4}, "electron's_potential_energy_at_the_clean_site_over_the_far_atoms'_eV": 0.01, "nearest_atoms": "4 Ge at 2.51–3.08 Å", "ang_off_its_site": 1.1, "host_atoms_that_moved_over_0.3_bonds": 1, "Lowdin_charge_e": 0.0, "moment_added_to_the_cell_muB": 0.0, "atoms": ["Se 0.00 0.00 0.00", "Ge -0.30 -2.49 -0.12", "Ge -1.11 0.97 -2.05", "Ge -0.96 0.94 2.16", "Ge 2.48 0.07 1.83", "Ge 2.59 -0.01 -2.48", "Ge 3.51 0.88 -0.29", "Ge 0.33 -0.04 -3.69", "Ge -3.34 0.17 1.83", "Ge 0.84 -3.24 1.90", "Ge -0.48 3.39 1.84", "Ge 0.80 -3.29 -2.16", "Ge -0.50 3.40 -2.13", "Ge -3.42 0.16 -2.21", "Ge -2.63 -3.15 -0.18", "Ge 0.26 -0.03 4.21", "Ge 3.06 -2.31 1.79"]}, "in_the_perfect_crystal": {"nearest_atoms": "4 Ge at 2.62–2.63 Å", "ang_off_its_site": 0.0, "host_atoms_that_moved_over_0.3_bonds": 0, "Lowdin_charge_e": 0.03, "moment_added_to_the_cell_muB": 1.0, "guest's_Hirshfeld_moment_muB": 0.04, "charge_correction_eV": 0.05, "atoms": ["Se 0.00 0.00 0.00", "Ge 0.00 2.62 0.00", "Ge 1.24 -0.87 -2.14", "Ge -2.48 -0.87 0.00", "Ge 1.24 -0.88 2.14", "Ge -0.02 0.01 -4.04", "Ge 1.16 -3.32 -2.00", "Ge 3.52 0.01 -2.00", "Ge -0.02 0.01 4.05", "Ge -1.18 3.29 2.04", "Ge -1.18 3.29 -2.04", "Ge -2.32 -3.32 0.00", "Ge 2.36 3.29 0.00", "Ge -3.50 0.01 2.04", "Ge 1.16 -3.32 2.01", "Ge -3.50 0.01 -2.04", "Ge 3.52 0.01 2.01"]}}, "notes_on_the_results": {"doubts": ["Our DFT code warned of gap_may_close in HSE06 and the dielectric-dependent r²SCAN hybrid."]}, "run_times": ["r²SCAN relaxation of the host alone in the dipole's cell, with a search for lower electronic states, in our DFT code (576 atoms): 376 s on 32 vCPUs (AMD EPYC).", "a search of a defect's sites and shapes, with the learned potential PET-MAD, 2 runs (576 atoms): 192 to 301 s each on 16 vCPUs (AMD EPYC).", "r²SCAN relaxation of the defect in the dipole's cell, with a search for lower electronic states, in our DFT code, 22 runs (576 atoms): 31 to 85 s each on one H100.", "relaxations with a learned potential, and not DFT, 9 runs (576 atoms): 2 to 12 s each on one shared H100.", "r²SCAN relaxation of the host after the guest has left, in the dipole's cell, with a search for lower electronic states, in our DFT code, 3 runs (576 atoms): 29 to 34 s each on one H100.", "HSE06 single point of the defect in the dipole's cell, with a search for lower electronic states, in our DFT code, 5 runs (576 atoms): 57 to 67 s each on one H100.", "HSE06 single point of the host alone in the dipole's cell, with a search for lower electronic states, in our DFT code (576 atoms): 48 s on one H200.", "r²SCAN relaxation of carriers that the clean core traps, in the dipole's cell, with a search for lower electronic states, in our DFT code, 2 runs (576 atoms): 417 to 443 s each on 32 vCPUs (AMD EPYC).", "dielectric-dependent r²SCAN hybrid single point of the defect in the dipole's cell, with a search for lower electronic states, in our DFT code (576 atoms): 72 s on one H100.", "dielectric-dependent r²SCAN hybrid single point of the host alone in the dipole's cell, with a search for lower electronic states, in our DFT code (576 atoms): 61 s on one H200.", "r²SCAN relaxation of the host alone in the perfect supercell, with a search for lower electronic states, in our DFT code (576 atoms): 359 s on 32 vCPUs (AMD EPYC).", "r²SCAN relaxation of the defect in the perfect supercell, with a search for lower electronic states, in our DFT code, 8 runs (576 atoms): 31 to 67 s each on one H100.", "HSE06 single point of the defect in the perfect supercell, with a search for lower electronic states, in our DFT code, 3 runs (576 atoms): 56 to 58 s each on one H100.", "HSE06 single point of the host alone in the perfect supercell, with a search for lower electronic states, in our DFT code (576 atoms): 46 s on one H200.", "dielectric-dependent r²SCAN hybrid single point of the defect in the perfect supercell, with a search for lower electronic states, in our DFT code (576 atoms): 70 s on one H100.", "dielectric-dependent r²SCAN hybrid single point of the host alone in the perfect supercell, with a search for lower electronic states, in our DFT code (576 atoms): 62 s on one H200."]}